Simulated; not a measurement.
{"formula": "NbRh3", "space_group": "Pm-3m", "property": "relaxed structure and ground state", "method": {"name": "r²SCAN-L", "program": "VASP 6.6.1", "in_general": "The crystal is relaxed with density functional theory in VASP, a plane-wave PAW code, using r²SCAN-L, a meta-GGA functional that takes the density's Laplacian in place of the orbitals' kinetic energy, with spin. DFT starts from a learned potential's guess (PET-MAD or PET-OMat) where that lies near the starting structure, and from the starting structure too where the guess goes far. A few collinear magnetic orders are tried wherever a moment survives, and the relaxation keeps the starting symmetry unless such an order lowers it. All this is at 0 K, for perfectly ordered crystals, without zero-point energy, spin–orbit coupling, a Hubbard U or long-range dispersion forces. VASP gives the energies, forces and stresses, and our own optimiser moves the atoms and the cell, with the stress corrected for the finite cutoff. With moments it converges badly in VASP at these settings. In our tests on 16 small magnets a tenth of its runs failed, and only four crystals had a result after four or more hours on 16 CPUs. Four elements that it doesn't take here converged in it to energies that seem too low by over 0.1 eV per atom, and a compound could do the same.", "caveats": ["In our tests this functional took one or more elements, which it isn't run on, to energies that seem too low by over 0.1 eV per atom. A compound could do the same."]}, "structure": {"cell": {"a": 3.889}, "sites": [["Nb", "1a", 0, 0, 0], ["Rh", "3c", 0, 0.5, 0.5]], "relaxed_in": "r²SCAN-L", "starting_structure": "a measured one from the Crystallography Open Database", "before_relaxation": {"space_group": "Pm-3m", "cell": {"a": 3.857}, "sites": [["Nb", "1a", 0, 0, 0], ["Rh", "3c", 0, 0.5, 0.5]]}}, "values": {"volume_Å3_per_atom": 14.71, "density_g_per_cm3": 11.34, "formation_energy_eV_per_atom": -0.519, "band_gap_eV": 0.0, "magnetic_order": "none"}, "measured": ["Measured at an unlisted temperature: a = 3.857 Å (Transactions of the Metallurgical Society of AIME 230, 1250, 1964; COD 1539040). The relaxed volume is 2.5% larger."], "notes_on_the_results": {"notes": ["Relaxed NbRh₃: space group Pm-3m, 4 atoms in the primitive cell, 14.71 Å³ per atom, 11.34 g/cm³", "Neighbours: Nb has 12 Rh at 2.75 Å [cuboctahedron]. Rh has 4 Nb at 2.75 Å and 8 Rh at 2.75 Å [cuboctahedron]. The shortest Nb–Nb distance is 3.89 Å.", "Formation energy: −0.519 eV per atom, from bcc Nb (space group Im-3m) and fcc Rh (space group Fm-3m).", "Magnetism: no moments. No lower state came from starting with parallel spins.", "Band gap (r²SCAN-L): none, so it is a metal. The density of states at the Fermi level, averaged over about 0.1 eV, is 0.56 per eV per atom."]}, "run_times": {"this_calculation": ["VASP, r²SCAN-L single point, 3 runs (4 atoms, light settings): from 28 s (500 k-points) to 65 s (500 k-points, spin-polarised) on 4 vCPUs, summing to 2.1 min.", "The learned potential PET-OMat, finite-difference Hessian to precondition DFT's relaxation, 2 runs (4 atoms): 7 to 9 s each on 4 vCPUs (AMD EPYC).", "VASP, r²SCAN-L relaxation (4 atoms, 500 k-points, 3 steps): 2.3 min on 4 vCPUs (AMD EPYC).", "VASP, r²SCAN-L relaxation (4 atoms, 2,048 k-points, 3 steps): 2.6 min on 16 vCPUs (AMD EPYC).", "VASP, r²SCAN-L single point with band energies (4 atoms, 686 k-points, bands at 85 k-points): 1.8 min on 4 vCPUs (AMD EPYC).", "Together these used 68 vCPU-minutes."]}}